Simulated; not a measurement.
{"formula": "MgNiPdO4", "space_group": "Imma", "property": "lattice thermal conductivity", "of": {"temperature_K": 300}, "method": {"name": "the phonons' Boltzmann equation with three-phonon, four-phonon and isotope scattering but none by spins, and wave-like tunnelling between branches, on forces from r²SCAN+U", "program": "The DFT code, phono3py 4.13 and FourPhonon 1.3, with our own scripts for the force constants", "known_error": "In our test of r²SCAN near 300 K on 44 crystals that are bonded in three dimensions, it lay typically 13% above single crystals' measured values and 50% above polycrystals', and one in ten was off by a factor of 2. None of those was a metal or a magnet, or held hydrogen."}, "notes": ["Ni and Pd are ordered here on sites with like surroundings, over which a real sample may mix them at random. The conductivity is the ordered model's. Scattering by disorder is left out, so the disordered alloy's may be several times lower, above all where it mixes unlike masses.", "The conductivity is a mean over directions, for the perfect lattice as it is at 0 K, whether or not that survives to this temperature.", "The forces are those of the antiferromagnetic state that was calculated, at 0 K. Heat that the spins carry is left out, and so is their scattering of phonons. That scattering would lower the lattice's part, above all where the spins are disordered. In our test at 300 K, MnF₂, MnO and MnTe, and NiO and Fe₂O₃ with a U, came out at 0.7 to 1.4 times their measured conductivities, but Cr₂O₃ at 3.4 times.", "The strongest bonds set the cubic forces' share, which says little of a loosely held atom.", "The carriers' medians are weighted by the heat that each mode carries, and that of the free path needn't be the product of the other two. These medians follow whichever modes still carry the heat, so more scattering can raise them.", "Branches are counted from the lowest at each wavevector.", "The phonons' mesh has 630 wavevectors, and a listed mode's share of the heat is that of all its equivalent wavevectors together. The modes nearest Γ also stand for the longer waves that the mesh misses, so their shares, and those of the lowest frequencies, depend on the mesh.", "Tunnelling between branches is in the conductivity, and is left out of the shares of the heat and of the medians.", "The grains' walls are taken to scatter every phonon. The values by axis within one grain include tunnelling.", "An element's sites are numbered in the order in which the structure lists them.", "The heat capacity and the diffusivity too are the vibrations' alone.", "Wavevectors q are in the reciprocal axes of the conventional cell.", "The remaining notes are on the crystal's structure and ground state.", "In our tests on oxides of divalent Mn or Ni, the gap in r²SCAN with a U was mostly too narrow, by up to 1.8 eV.", "r²SCAN+U can choose the wrong magnetic order, or give one to a crystal that really has none."], "caution": "Some of these results are doubtful; see the notes after them.", "structure": {"cell": {"a": 5.896, "b": 6.024, "c": 8.585}, "sites": [["Mg", "4e", 0, 0.25, 0.6405], ["Ni", "4c", 0.25, 0.25, 0.25], ["Pd", "4a", 0, 0, 0], ["O", "8h", 0, 0.0179, 0.2331], ["O", "8i", 0.2276, 0.25, 0.0038]], "relaxed_in": "r²SCAN+U (U = 2.4 eV on Ni)", "starting_structure": "a calculated one from the Alexandria database"}, "values": {"conductivity_W_per_m_K": 35, "conductivity_by_axis_W_per_m_K": {"a": 31, "b": 43, "c": 31}, "isotopically_pure_conductivity_W_per_m_K": 36, "conductivity_in_100_nm_grains_W_per_m_K": 13, "conductivity_by_axis_within_one_100_nm_grain_W_per_m_K": {"a": 12, "b": 17, "c": 10}, "frequency_below_which_heat_is_carried_in_100_nm_grains_cm-1": {"50%": 105, "90%": 251}, "percent_of_heat_by_the_lowest_three_branches_in_100_nm_grains": 71, "lattice_thermal_diffusivity_mm2_per_s": 12, "isochoric_heat_capacity_MJ_per_m3_K": 2.83, "heat_carriers": {"median_free_path_nm": 210, "median_speed_km_per_s": 3.6, "median_lifetime_ps": 54, "percent_of_heat_capacity_that_carries_half_the_heat": 0.64}, "frequency_below_which_heat_is_carried_cm-1": {"50%": 66, "90%": 162}, "percent_of_heat_by_frequency_cm-1": {"0 to 50": 32, "50 to 75": 24, "75 to 100": 19, "100 to 125": 10, "125 to 150": 4, "150 to 175": 2, "175 to 200": 3, "200 to 225": 1, "over 225": 5}, "percent_of_heat_by_branch": {"1": 24, "2": 40, "3": 23, "4": 2, "5": 2, "6": 3, "7 to 42": 6}, "modes_that_carry_the_most_heat": [{"branch": 3, "at": "q = (0, 1/7, 0)", "equivalent_wavevectors": 2, "frequency_cm-1": 58, "speed_km_per_s": 7.2, "lifetime_ps": 130, "percent_of_heat": 3.4}, {"branch": 2, "at": "q = (0, 1/7, 0)", "equivalent_wavevectors": 2, "frequency_cm-1": 30, "speed_km_per_s": 3.8, "lifetime_ps": 420, "percent_of_heat": 3.1}, {"branch": 2, "at": "q = (0, 0, 1/5)", "equivalent_wavevectors": 2, "frequency_cm-1": 30, "speed_km_per_s": 3.8, "lifetime_ps": 420, "percent_of_heat": 3.0}, {"branch": 2, "at": "q = (1/9, 1/7, 0)", "equivalent_wavevectors": 4, "frequency_cm-1": 38, "speed_km_per_s": 4.0, "lifetime_ps": 210, "percent_of_heat": 2.6}, {"branch": 2, "at": "q = (1/9, 1/7, 1/5)", "equivalent_wavevectors": 8, "frequency_cm-1": 48, "speed_km_per_s": 3.8, "lifetime_ps": 130, "percent_of_heat": 2.6}, {"branch": 3, "at": "q = (1/9, 0, 0)", "equivalent_wavevectors": 2, "frequency_cm-1": 41, "speed_km_per_s": 6.4, "lifetime_ps": 170, "percent_of_heat": 2.5}, {"branch": 1, "at": "q = (1/9, 1/7, 0)", "equivalent_wavevectors": 4, "frequency_cm-1": 37, "speed_km_per_s": 3.7, "lifetime_ps": 220, "percent_of_heat": 2.4}, {"branch": 3, "at": "q = (0, 1/7, 1/5)", "equivalent_wavevectors": 4, "frequency_cm-1": 77, "speed_km_per_s": 6.8, "lifetime_ps": 59, "percent_of_heat": 2.2}], "heat_capacity_weighted_anharmonic_linewidth_percent_of_frequency": 0.73, "cubic_forces_at_classical_thermal_displacements_percent_of_harmonic": 15, "four_phonon_percent_of_heat_carrying_phonons_scattering": 3, "tunnelling_percent_of_conductivity": 1}, "ground_state": {"method": "r²SCAN+U", "program": "dft", "energy_above_hull_meV_per_atom": 10, "magnetic_order": "antiferromagnetic"}, "notes_on_the_results": {"notes": ["The force constants were fitted to the forces in 50 randomly displaced supercells, without the long-range forces of Born charges, which couldn't be calculated.", "The conductivity would be 3% higher without four-phonon scattering, and unchanged in the relaxation-time approximation.", "Our own correction for the longest sound waves, which phono3py's mesh samples poorly, gives 16% of the conductivity.", "By the fitted force constants, the lowest optical mode at Γ is 156 cm⁻¹, with 73% of its kinetic energy on Ni, 16% on Pd and 10% on O; and the lowest mode of the waves that double the cell, at q = (1/2, 0, 1/2), is 83 cm⁻¹, with 53% of its kinetic energy on Pd, 25% on O (13% on O1 and 12% on O2) and 16% on Ni. A mode can be low because its atoms are heavy, so these shares needn't show which atom is held most loosely.", "A separate calculation of its harmonic spectrum, by frozen waves, found no imaginary mode at its own wavevectors."]}, "run_times": {"this_property": ["Drawing of randomly displaced supercells: 3 s on 4 vCPUs (AMD EPYC).", "r²SCAN+U single point, 54 runs (spin-polarised): from 74 s (84 atoms, 18 k-points) to 16 min (140 atoms, 48 k-points) on 16 vCPUs, summing to 4.3 h.", "PBEsol+U single point, 2 runs (28 atoms, 36 k-points, spin-polarised): 35 to 44 s each on 4 vCPUs (Intel Xeon).", "PBEsol+U single point, 2 runs (28 atoms, spin-polarised): 17 s (144 k-points) and 27 s (192 k-points) on 16 vCPUs.", "PBEsol+U search for the lowest filling of the orbitals (28 atoms, 8 k-points, spin-polarised, light settings): 39 s on 4 vCPUs (Intel Xeon).", "PBEsol+U relaxation (28 atoms, 72 k-points, spin-polarised, 6 steps): 18 s on 16 vCPUs (AMD EPYC).", "PBEsol+U single point with band energies, 3 runs (28 atoms, 144 k-points, spin-polarised): from 17 s (bands at 30 k-points) to 85 s (bands at 108 k-points) on 16 vCPUs, summing to 2.0 min.", "phono3py and FourPhonon, phonon Boltzmann transport with three-phonon scattering and randomly sampled four-phonon processes, after a fit of force constants to given forces (14 atoms, 630 three-phonon q-points): 4.7 min on 16 vCPUs (AMD EPYC).", "Together these used 72 vCPU-hours."]}}